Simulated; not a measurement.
{"subject": "A step of wet etching: the Si–Si bond of Si(OH)₃–Si(SiH₃)(GeH₃)₂, attacked in water by HF₂⁻, with 3 further water molecules", "context": "The cluster is a free molecule that stands for one site of SiGe, with no lattice to hold it. The etchant is met in buffered and dilute HF. Clusters and etchants are crossed systematically, so this needn't be a workable etch, and one step's rate isn't a film's etch rate.", "cluster_smiles": "O[Si:1](O)(O)[Si:2]([SiH3])([GeH3])[GeH3]", "etchant_smiles": "[F-:3].F", "numbered_atoms": "1 is the centre, 2 leaves it, and 3 or an atom like it attacks. Protons on N, O, S and halogens are free to move, so the names are of the starting forms.", "total_charge": -1, "method": {"search": "A learned potential (OrbMol-v2), with a correction for the solvent that we fitted to DFT, searched at random for the complexes, intermediates and saddles, with protons passing directly or by way of the other molecules. It kept only paths on which the named etchant breaks the named bond, though a water may bind the centre too, and which leave the cluster's other bonds whole. So an attack by another of the molecules, on another bond or on a capping group may be faster. Most of that search ran on a quicker network that we taught to copy the potential, which then refined the lowest. All structures are closed shells, so no path by way of radicals, or of the solid's own electrons and holes, was searched.", "structures_and_vibrations": "B3LYP-D4 in PySCF, in a C-PCM continuum of water with SMD's radii (but at least 2 Å for metals), then converged the lowest candidates, followed each saddle downhill to both its ends by relaxations in short steps, and gave the vibrations, by differences of its forces. Its basis is def2-SVP on H to F, and def2-TZVP on heavier atoms without the main groups' f functions, with diffuse functions on N, chalcogens and halogens. Every structure, vibration and energy here is from DFT or beyond. ", "energies": "Final energies are single points by PySCF, in the def2-TZVPD basis with density fitting, in SMD's continuum of water at 25 °C, with SMD18's radii for Br and I and at least 2 Å for each metal. Elements past Kr have def2's scalar-relativistic core potentials, and there is no other relativity, no spin–orbit coupling and no counterpoise correction. The second continuum is C-PCM, with 1.2 times the van der Waals radii (1.32 Å for H, and at least 2.4 Å for metals) and no surface tensions. The values in a vacuum are on the same structures. There most ions with two or more negative charges don't bind their last electrons, which only the basis holds in. CCSD(T) is a composite estimate of its basis limit in a vacuum, with ωB97M-V's solvation energy added: Hartree–Fock in quadruple zeta, MP2's correlation extrapolated from triple and quadruple zeta (both by PySCF), and Psi4's DLPNO-CCSD(T) less its local MP2 in triple zeta, with its normal cut-offs, but for a tight one on pairs and looser ones on triples. The bases are jun-cc-pV(n+d)Z for H, B to F and Al to Cl, cc-pwCVnZ for the d block, and aug-cc-pwCVnZ less its highest diffuse shell for the heavier p block, with core potentials from Cu on. The d block's outer cores and the heavier p block's d shells are correlated, and other cores are frozen. On 14 small reactions of ours, the local approximation was 0.014 eV (0.6% of their mean size) from canonical CCSD(T) on average, and at most 0.04 eV (3%), and bound every complex a little too weakly.", "charges_and_bond_orders": "Charges, Wiberg's bond orders (both in intrinsic atomic orbitals) and frontier levels are ωB97M-V's in SMD. Atoms are numbered by their lines in that point's own structure, and angles are in degrees.", "free_energies": "A free energy adds to each method's energy the zero-point and thermal terms of a rigid rotor and harmonic oscillator, with Grimme's free-rotor entropy for soft modes, at 1 mol/L. Each state is the lowest arrangement that was found for it, with no symmetry number or entropy of conformers, so values are for one bond. Changes of conformer and of hydrogen bonds, the moves of protons away from an intermediate's centre or within the reactants' and products' complexes, and a metal's uptake of water are all taken to be fast.", "barriers_and_rates": "The barrier is the largest rise in free energy along the path, from the separate reactants, their complex, or any intermediate that is reached before that rise's top. B3LYP-D4, with estimated thermal terms, judges which minima off the path are so reached. But where such a minimum seemed deep enough to raise the barrier, and its way in lay within about 30 kJ/mol of that top, ωB97M-V at 25 °C settles it for all methods. Every method's barrier is along the path that is lowest by ωB97M-V, which needn't be its own lowest. Rates are Eyring's, with no tunnelling or recrossing. The continuum is that of pure water at 25 °C at every temperature, which is a rough stand-in for a hot or concentrated bath, and its own entropy is counted in the energy. Bringing molecules together costs a gas's entropy here, so a barrier from the separate reactants probably grows too fast with temperature, by roughly 15 kJ/mol in 100 K, and these rates give no reliable activation energy."}, "known_errors": "These calculations missed their check against measurements, in every method. On 31 measured rates of molecules in water, ωB97M-V's barriers are 13 kJ/mol (17%) off on average, which is over a hundredfold in rate. It orders 49 of 53 clearly different pairs of molecules' rates rightly, but its differences are about as far off as the measured ones are large. Against 19 etch rates of Si, Ge and their compounds, each taken as one site's barrier, it's 27 kJ/mol (30%) off, and orders only 16 of 21 clear pairs rightly, so it doesn't predict selectivities. Its 22 activation energies are 30 kJ/mol (51%) too low on average. No molecule tested an oxidation, fluoride's attack on Si, or any bond of Si or Ge but Si–O, and nothing tested HfO₂, ZrO₂, a low-k film or any III–V compound but AlN. For Si–Si and Si–H bonds, ωB97M-V's barriers are 4 kJ/mol (5%) off on average against five etch rates of silicon, in baths with no oxidant. In our own tests, three new searches in place of the one, with an earlier and less thorough way of following them up, moved 102 barriers by 4 kJ/mol (6%) on average, 13 of them by over 10, and by at most 26. Converging and vibrating the structures again in a triple-zeta basis on every atom moved 21 smaller cases' barriers by 1.2 kJ/mol (1.4%) on average, and by at most 4. The forces leave out the grid's response. Adding it, on a finer grid, moved 34 structures' free energies by 0.3 kJ/mol on average (0.4% of a typical barrier), and by at most 3.", "separate_reactants": {"about": "The zero of every level is the cluster alone at 1 mol/L, and the etchant together with its waters at 1 mol/L, each in the continuum. The etchant's waters are arranged as in a further search, for forms with fewer hydrogen bonds, whose softer vibrations lower the free energy. ", "cluster": {"centre": "Si2", "centre's_charge": 1.59, "centre's_neighbours": [{"atoms": "Si2–Si5", "group": "Si(Ge)(Ge)(Si), which leaves", "length_ang": 2.329, "bond_order": 0.88, "charge": -0.2}, {"atoms": "Si2–O1", "group": "OH", "length_ang": 1.65, "bond_order": 0.74, "charge": -0.91, "hydrogen_bonds_accepted": 0, "angle_from_the_leaving_atom": 114}, {"atoms": "Si2–O3", "group": "OH", "length_ang": 1.65, "bond_order": 0.74, "charge": -0.91, "hydrogen_bonds_accepted": 0, "angle_from_the_leaving_atom": 114}, {"atoms": "Si2–O4", "group": "OH", "length_ang": 1.65, "bond_order": 0.76, "charge": -0.91, "hydrogen_bonds_accepted": 0, "angle_from_the_leaving_atom": 106}], "highest_filled_eV": -9.524, "lowest_empty_eV": 0.748, "imaginary_modes_counted_as_real_per_cm": ["32i"]}, "etchant_with_its_waters": {"molecules": "HF₂⁻ + 3 H₂O", "highest_filled_eV": -11.33, "imaginary_modes_counted_as_real_per_cm": ["52i"]}}, "mechanism": "associative: the centre takes a new group, and the bond breaks afterwards", "lowest_path_found": [{"point": "the reactants' complex", "molecules": "Ge₂Si₃H₁₂O₃ + HF₂⁻ + 3 H₂O", "free_energy_at_25_C_kJ_per_mol": {"ωB97M-V": 16.2, "PBE0-D3(BJ)": 7.6, "r²SCAN-D4": 4.1, "LC-ωPBE-D3(BJ)": 17.8, "ωB97M-V in C-PCM": 15.3}, "energy_without_thermal_terms_by_ωB97M-V_kJ_per_mol": -66.2, "centre": "Si2", "centre's_charge": 1.6, "centre's_neighbours": [{"atoms": "Si2–Si5", "group": "Si(Ge)(Ge)(Si), which leaves", "length_ang": 2.346, "bond_order": 0.84, "charge": -0.23}, {"atoms": "Si2–O1", "group": "OH", "length_ang": 1.653, "bond_order": 0.72, "charge": -0.92, "hydrogen_bonds_accepted": 1, "angle_from_the_leaving_atom": 110}, {"atoms": "Si2–O3", "group": "OH", "length_ang": 1.637, "bond_order": 0.78, "charge": -0.93, "hydrogen_bonds_accepted": 0, "angle_from_the_leaving_atom": 111}, {"atoms": "Si2–O4", "group": "OH", "length_ang": 1.638, "bond_order": 0.77, "charge": -0.94, "hydrogen_bonds_accepted": 0, "angle_from_the_leaving_atom": 112}]}, {"point": "saddle 1", "what": "Between the two ends of its descents, Si2–F9 forms.", "unstable_mode_per_cm": "154i", "that_mode_mostly_changes": ["Si2–F9"], "free_energy_at_25_C_kJ_per_mol": {"ωB97M-V": 61.8, "PBE0-D3(BJ)": 63.2, "r²SCAN-D4": 56.3, "LC-ωPBE-D3(BJ)": 69.1, "ωB97M-V in C-PCM": 57.5}, "energy_without_thermal_terms_by_ωB97M-V_kJ_per_mol": -27.4, "centre": "Si2", "centre's_charge": 1.58, "centre's_neighbours": [{"atoms": "Si2–Si5", "group": "Si(Ge)(Ge)(Si), which leaves", "length_ang": 2.332, "bond_order": 0.85, "charge": -0.17}, {"atoms": "Si2–O1", "group": "OH", "length_ang": 1.663, "bond_order": 0.72, "charge": -0.89, "hydrogen_bonds_accepted": 1, "angle_from_the_leaving_atom": 115}, {"atoms": "Si2–O3", "group": "OH", "length_ang": 1.657, "bond_order": 0.75, "charge": -0.91, "hydrogen_bonds_accepted": 0, "angle_from_the_leaving_atom": 118}, {"atoms": "Si2–O4", "group": "OH", "length_ang": 1.695, "bond_order": 0.63, "charge": -0.86, "hydrogen_bonds_accepted": 1, "angle_from_the_leaving_atom": 106}, {"atoms": "Si2–F9", "group": "F", "length_ang": 2.315, "bond_order": 0.17, "charge": -0.71, "hydrogen_bonds_accepted": 1, "angle_from_the_leaving_atom": 77}]}, {"point": "intermediate 1", "what": "an adduct", "molecules": "Ge₂Si₃H₁₂O₃F⁻ + HF + 3 H₂O", "free_energy_at_25_C_kJ_per_mol": {"ωB97M-V": 35.0, "PBE0-D3(BJ)": 38.4, "r²SCAN-D4": 30.1, "LC-ωPBE-D3(BJ)": 42.8, "ωB97M-V in C-PCM": 31.8}, "energy_without_thermal_terms_by_ωB97M-V_kJ_per_mol": -50.6, "centre": "Si2", "centre's_charge": 1.61, "centre's_neighbours": [{"atoms": "Si2–Si5", "group": "Si(Ge)(Ge)(Si), which leaves", "length_ang": 2.357, "bond_order": 0.82, "charge": -0.2}, {"atoms": "Si2–O1", "group": "OH", "length_ang": 1.691, "bond_order": 0.68, "charge": -0.88, "hydrogen_bonds_accepted": 1, "angle_from_the_leaving_atom": 117}, {"atoms": "Si2–O3", "group": "OH", "length_ang": 1.679, "bond_order": 0.72, "charge": -0.91, "hydrogen_bonds_accepted": 0, "angle_from_the_leaving_atom": 122}, {"atoms": "Si2–O4", "group": "OH", "length_ang": 1.762, "bond_order": 0.54, "charge": -0.85, "hydrogen_bonds_accepted": 1, "angle_from_the_leaving_atom": 97}, {"atoms": "Si2–F9", "group": "F", "length_ang": 1.826, "bond_order": 0.4, "charge": -0.64, "hydrogen_bonds_accepted": 1, "angle_from_the_leaving_atom": 86}]}, {"point": "saddle 2", "what": "Between the two ends of its descents, Si2–Si5 breaks.", "unstable_mode_per_cm": "50i", "that_mode_mostly_changes": ["Si2–Si5"], "free_energy_at_25_C_kJ_per_mol": {"ωB97M-V": 46.1, "PBE0-D3(BJ)": 45.9, "r²SCAN-D4": 36.4, "LC-ωPBE-D3(BJ)": 66.5, "ωB97M-V in C-PCM": 39.7}, "energy_without_thermal_terms_by_ωB97M-V_kJ_per_mol": -38.2, "centre": "Si2", "centre's_charge": 1.79, "centre's_neighbours": [{"atoms": "Si2–Si5", "group": "Si(Ge)(Ge)(Si), which leaves", "length_ang": 2.8, "bond_order": 0.46, "charge": -0.37}, {"atoms": "Si2–O1", "group": "OH", "length_ang": 1.664, "bond_order": 0.73, "charge": -0.9, "hydrogen_bonds_accepted": 0, "angle_from_the_leaving_atom": 87}, {"atoms": "Si2–O3", "group": "OH", "length_ang": 1.646, "bond_order": 0.75, "charge": -0.93, "hydrogen_bonds_accepted": 0, "angle_from_the_leaving_atom": 90}, {"atoms": "Si2–O4", "group": "OH", "length_ang": 1.682, "bond_order": 0.68, "charge": -0.87, "hydrogen_bonds_accepted": 1, "angle_from_the_leaving_atom": 88}, {"atoms": "Si2–F9", "group": "F", "length_ang": 1.693, "bond_order": 0.49, "charge": -0.61, "hydrogen_bonds_accepted": 1, "angle_from_the_leaving_atom": 177}]}, {"point": "intermediate 2", "what": "an intermediate with the bond broken and a new group on the centre", "molecules": "SiH₃O₃F + Ge₂Si₂H₉⁻ + HF + 3 H₂O", "free_energy_at_25_C_kJ_per_mol": {"ωB97M-V": 14.0, "PBE0-D3(BJ)": 13.2, "r²SCAN-D4": -0.4, "LC-ωPBE-D3(BJ)": 42.3, "ωB97M-V in C-PCM": 4.0}, "energy_without_thermal_terms_by_ωB97M-V_kJ_per_mol": -64.6, "centre": "Si2", "centre's_charge": 1.99, "centre's_neighbours": [{"atoms": "Si2–Si5", "group": "Si(Ge)(Ge)(Si), which leaves", "length_ang": 4.301, "bond_order": 0, "charge": -0.46}, {"atoms": "Si2–O1", "group": "OH", "length_ang": 1.626, "bond_order": 0.77, "charge": -0.92, "hydrogen_bonds_accepted": 0, "angle_from_the_leaving_atom": 46}, {"atoms": "Si2–O3", "group": "OH", "length_ang": 1.629, "bond_order": 0.75, "charge": -0.92, "hydrogen_bonds_accepted": 1, "angle_from_the_leaving_atom": 94}, {"atoms": "Si2–O4", "group": "OH", "length_ang": 1.615, "bond_order": 0.8, "charge": -0.94, "hydrogen_bonds_accepted": 0, "angle_from_the_leaving_atom": 84}, {"atoms": "Si2–F9", "group": "F", "length_ang": 1.609, "bond_order": 0.62, "charge": -0.59, "hydrogen_bonds_accepted": 0, "angle_from_the_leaving_atom": 148}]}, {"point": "saddle 3", "what": "Between the two ends of its descents, H32 moves from O13 to Si5.", "unstable_mode_per_cm": "846i", "that_mode_mostly_changes": ["O13–H32", "Si5–H32"], "free_energy_at_25_C_kJ_per_mol": {"ωB97M-V": 25.5, "PBE0-D3(BJ)": 19.5, "r²SCAN-D4": 1.1, "LC-ωPBE-D3(BJ)": 46.6, "ωB97M-V in C-PCM": 21.5}, "energy_without_thermal_terms_by_ωB97M-V_kJ_per_mol": -50.2, "centre": "Si2", "centre's_charge": 1.99, "centre's_neighbours": [{"atoms": "Si2–Si5", "group": "Si(Ge)(Ge)(Si), which leaves", "length_ang": 4.737, "bond_order": 0, "charge": -0.29}, {"atoms": "Si2–O1", "group": "OH", "length_ang": 1.626, "bond_order": 0.76, "charge": -0.9, "hydrogen_bonds_accepted": 0, "angle_from_the_leaving_atom": 66}, {"atoms": "Si2–O3", "group": "OH", "length_ang": 1.628, "bond_order": 0.76, "charge": -0.92, "hydrogen_bonds_accepted": 1, "angle_from_the_leaving_atom": 101}, {"atoms": "Si2–O4", "group": "OH", "length_ang": 1.611, "bond_order": 0.81, "charge": -0.95, "hydrogen_bonds_accepted": 0, "angle_from_the_leaving_atom": 60}, {"atoms": "Si2–F10", "group": "F", "length_ang": 1.613, "bond_order": 0.61, "charge": -0.59, "hydrogen_bonds_accepted": 0, "angle_from_the_leaving_atom": 150}], "other_changing_bonds": [{"atoms": "Si5–H32", "length_ang": 1.878, "bond_order": 0.49}, {"atoms": "O13–H32", "length_ang": 1.211, "bond_order": 0.43}]}, {"point": "the products' complex", "molecules": "SiH₃O₃F + Ge₂Si₂H₁₀ + F⁻ + 3 H₂O", "free_energy_at_25_C_kJ_per_mol": {"ωB97M-V": -89.3, "PBE0-D3(BJ)": -70.1, "r²SCAN-D4": -92.1, "LC-ωPBE-D3(BJ)": -70.3, "ωB97M-V in C-PCM": -93.4}, "energy_without_thermal_terms_by_ωB97M-V_kJ_per_mol": -171.9, "centre": "Si2", "centre's_charge": 1.98, "centre's_neighbours": [{"atoms": "Si2–Si5", "group": "SiH(Ge)(Ge)(Si), which leaves", "length_ang": 4.219, "bond_order": 0, "charge": 0.1}, {"atoms": "Si2–O1", "group": "OH", "length_ang": 1.617, "bond_order": 0.8, "charge": -0.96, "hydrogen_bonds_accepted": 0}, {"atoms": "Si2–O3", "group": "OH", "length_ang": 1.625, "bond_order": 0.77, "charge": -0.95, "hydrogen_bonds_accepted": 0}, {"atoms": "Si2–O4", "group": "OH", "length_ang": 1.622, "bond_order": 0.77, "charge": -0.94, "hydrogen_bonds_accepted": 0}, {"atoms": "Si2–F9", "group": "F", "length_ang": 1.618, "bond_order": 0.6, "charge": -0.6, "hydrogen_bonds_accepted": 0}]}], "barrier": {"at_25_C_kJ_per_mol": {"ωB97M-V": 61.8, "PBE0-D3(BJ)": 63.2, "r²SCAN-D4": 56.3, "LC-ωPBE-D3(BJ)": 69.1, "ωB97M-V in C-PCM": 57.5}, "range_over_the_methods_kJ_per_mol": 12.8, "that_range_as_percent_of_ωB97M-V's_barrier": 21, "by_ωB97M-V_it_runs": "from the separate reactants to saddle 1", "its_parts_by_ωB97M-V_kJ_per_mol": {"energy_in_a_vacuum": -98.7, "the_continuum": 71.3, "zero_point_energy": 19.5, "thermal_enthalpy": -9.2, "minus_T_times_entropy": 78.8}, "the_same_rise_by_the_structures'_B3LYP-D4_kJ_per_mol": 65.8}, "rates": [{"celsius": 25, "barrier_by_ωB97M-V_kJ_per_mol": 61.8, "log10_of_the_rate_per_second_with_1_mol_per_L_of_etchant": {"ωB97M-V": 2.0, "PBE0-D3(BJ)": 1.7, "r²SCAN-D4": 2.9, "LC-ωPBE-D3(BJ)": 0.7, "ωB97M-V in C-PCM": 2.7}, "log10_of_the_dilute_rate_constant_from_the_separate_reactants_by_ωB97M-V_L_per_mol_s": 2.0}, {"celsius": 80, "barrier_by_ωB97M-V_kJ_per_mol": 75.3, "log10_of_the_rate_per_second_with_1_mol_per_L_of_etchant": {"ωB97M-V": 1.7, "PBE0-D3(BJ)": 1.5, "r²SCAN-D4": 2.5, "LC-ωPBE-D3(BJ)": 0.6, "ωB97M-V in C-PCM": 2.4}}], "net_reaction": {"about": "That bond's reaction with the neutral reagent, between separate molecules in the continuum with no explicit water, each at 1 mol/L but for water, which is pure. Against eight measured equilibria, ωB97M-V's net reactions are 28 kJ/mol (109%) too favourable for the four in which HF replaces a borate's OH, and 6 (47%) off on average for the rest. Against the NBS tables (Wagman et al., J. Phys. Chem. Ref. Data 11, Suppl. 2, 1982), ωB97M-V in SMD hydrates a lone HF 14 kJ/mol (43%) too weakly, and a water 4 kJ/mol (16%) too strongly, which by itself makes the side with HF too high.", "smiles": "F + O[Si](O)(O)[Si]([SiH3])([GeH3])[GeH3] >> O[Si](O)(O)F + [SiH3][SiH]([GeH3])[GeH3]", "free_energy_at_25_C_kJ_per_mol": {"ωB97M-V": -148.7, "PBE0-D3(BJ)": -127.6, "r²SCAN-D4": -146.1, "LC-ωPBE-D3(BJ)": -131.7, "CCSD(T)": -147.4, "ωB97M-V in C-PCM": -150.6}, "energy_without_thermal_terms_by_ωB97M-V_kJ_per_mol": -132.9}, "starts_in_the_search": 8559, "series": ["Si(OH)₃ bound to a larger piece of Si or SiGe, in which what changes is the group that leaves", "Si(OH)₃–Si(SiH₃)(GeH₃)₂ with each etchant"], "structures_ang": {"the separate cluster": ["O 2.295 1.696 -0.668", "Si 1.050 1.460 0.389", "O 1.892 1.345 1.803", "O 0.004 2.736 0.398", "Si -0.239 -0.419 -0.098", "Si 1.203 -2.253 -0.294", "Ge -1.801 -0.771 1.679", "Ge -1.390 -0.039 -2.160", "H 2.082 1.806 -1.607", "H 1.396 1.192 2.622", "H 0.343 3.627 0.582", "H 1.978 -2.443 0.961", "H 2.163 -2.046 -1.411", "H 0.435 -3.497 -0.563", "H -1.061 -0.944 3.022", "H -2.755 0.435 1.801", "H -2.645 -2.037 1.421", "H -0.389 0.322 -3.277", "H -2.169 -1.298 -2.593", "H -2.391 1.125 -2.009"], "the reactants' complex": ["O 0.421 0.915 -1.884", "Si 0.553 -0.588 -1.207", "O 2.101 -1.122 -1.173", "O -0.223 -1.632 -2.202", "Si -0.384 -0.581 0.944", "Si -2.720 -0.671 0.825", "Ge 0.414 -2.484 2.154", "Ge 0.187 1.375 2.198", "F 1.901 2.838 -1.012", "F 3.675 2.304 0.326", "O -2.668 -0.899 -3.077", "O -2.159 1.717 -2.437", "O 3.617 -0.300 0.868", "H -1.219 1.519 -2.208", "H 2.679 -0.838 -0.411", "H -1.140 -1.405 -2.513", "H -3.303 -0.791 2.189", "H -3.180 -1.836 0.023", "H -3.269 0.563 0.201", "H 0.194 -3.788 1.357", "H -0.303 -2.631 3.513", "H 1.927 -2.345 2.430", "H -0.619 1.407 3.516", "H -0.142 2.662 1.413", "H 1.685 1.397 2.563", "H 2.809 2.565 -0.323", "H -2.619 0.064 -2.852", "H -3.386 -1.254 -2.531", "H 0.987 1.658 -1.527", "H -2.578 1.941 -1.592", "H 3.646 0.680 0.743", "H 3.117 -0.440 1.687"], "saddle 1": ["O -0.988 -1.497 1.282", "Si 0.118 -1.420 0.042", "O 1.105 -2.733 -0.176", "O -0.912 -1.759 -1.262", "Si 0.983 0.703 -0.383", "Si 0.149 2.241 1.170", "Ge 3.368 0.704 -0.259", "Ge 0.358 1.499 -2.555", "F 1.677 -1.152 1.732", "F -0.288 -2.882 -3.330", "O -3.030 -0.150 -1.609", "O 0.168 -0.925 3.737", "O -3.336 -0.058 1.101", "H 0.902 -0.954 3.051", "H 1.819 -2.697 0.483", "H -1.692 -1.158 -1.416", "H 0.645 3.614 0.880", "H 0.556 1.894 2.558", "H -1.339 2.285 1.130", "H 3.866 1.054 1.160", "H 3.983 1.743 -1.228", "H 3.946 -0.675 -0.640", "H -1.139 1.884 -2.639", "H 0.615 0.436 -3.647", "H 1.163 2.761 -2.943", "H -3.132 0.824 1.448", "H -3.234 -0.007 -0.650", "H -2.684 0.699 -1.925", "H -0.668 -1.298 2.193", "H 0.057 0.014 3.949", "H -0.533 -2.419 -2.475", "H -2.501 -0.572 1.221"], "intermediate 1": ["O -0.982 -1.573 1.316", "Si 0.228 -1.497 0.137", "O 0.984 -2.898 -0.397", "O -0.950 -1.684 -1.161", "Si 0.990 0.645 -0.486", "Si -0.037 2.235 0.891", "Ge 3.342 0.867 -0.115", "Ge 0.564 1.281 -2.752", "F 1.473 -1.404 1.470", "F -0.516 -2.581 -3.335", "O -2.979 0.161 -1.361", "O 0.329 -0.844 3.827", "O -3.315 -0.158 1.327", "H 0.978 -0.955 3.100", "H 1.769 -3.117 0.125", "H -1.664 -1.005 -1.227", "H 0.530 3.599 0.692", "H 0.144 1.882 2.327", "H -1.500 2.321 0.631", "H 3.673 0.979 1.391", "H 3.924 2.123 -0.806", "H 4.116 -0.353 -0.665", "H -0.942 1.454 -3.053", "H 1.112 0.232 -3.746", "H 1.248 2.627 -3.090", "H -3.137 0.646 1.838", "H -3.187 0.181 -0.394", "H -2.554 1.011 -1.551", "H -0.669 -1.428 2.230", "H 0.182 0.113 3.875", "H -0.684 -2.189 -2.392", "H -2.467 -0.670 1.353"], "saddle 2": ["O 2.449 1.328 1.067", "Si 0.795 1.147 1.066", "O 0.098 -0.062 1.939", "O -0.173 2.113 0.086", "Si 1.112 -0.587 -1.110", "Si -0.626 -1.089 -2.614", "Ge 1.882 -2.780 -0.486", "Ge 2.839 0.086 -2.655", "F 0.654 2.256 2.338", "F -3.610 -0.040 0.639", "O -1.805 2.491 3.581", "O -1.656 -1.912 1.022", "O -2.750 2.150 1.058", "H 2.931 0.828 0.393", "H -0.401 -0.782 1.485", "H -0.245 1.806 -0.829", "H -1.284 0.149 -3.129", "H -0.196 -1.861 -3.819", "H -1.707 -1.897 -1.974", "H 0.845 -3.551 0.371", "H 2.228 -3.717 -1.675", "H 3.170 -2.704 0.377", "H 3.215 -0.968 -3.732", "H 2.455 1.371 -3.437", "H 4.164 0.427 -1.920", "H -3.230 0.918 0.833", "H -0.879 2.390 3.276", "H -1.957 1.733 4.166", "H -2.396 -1.298 0.826", "H -1.519 -2.412 0.203", "H -1.861 2.206 0.628", "H -2.545 2.260 2.025"], "intermediate 2": ["O 2.285 0.595 1.325", "Si 1.336 1.822 1.815", "O 0.249 1.252 2.887", "O 0.659 2.701 0.642", "Si 0.783 -1.452 -0.919", "Si -1.161 -1.971 -2.131", "Ge 2.089 -3.361 -1.590", "Ge 1.698 0.139 -2.485", "F 2.359 2.818 2.557", "F -2.818 0.155 1.207", "O -2.211 2.222 2.992", "O -0.938 -1.072 1.965", "O -1.564 1.882 -0.544", "H 1.842 -0.112 0.791", "H -0.639 1.711 2.973", "H -0.185 2.393 0.201", "H -2.142 -0.844 -2.144", "H -0.962 -2.336 -3.570", "H -1.898 -3.129 -1.535", "H 1.593 -4.683 -0.936", "H 2.133 -3.667 -3.118", "H 3.581 -3.245 -1.167", "H 1.779 -0.325 -3.970", "H 0.906 1.475 -2.527", "H 3.153 0.551 -2.121", "H -1.976 -0.438 1.537", "H -2.600 1.585 2.358", "H -2.313 3.090 2.572", "H -0.367 -1.268 1.168", "H -0.434 -0.375 2.451", "H -2.066 1.270 0.034", "H -2.170 2.619 -0.717"], "saddle 3": ["O -1.158 0.627 -2.482", "Si -2.257 -0.267 -1.683", "O -3.106 0.674 -0.663", "O -1.665 -1.590 -0.980", "Si 2.009 -0.179 0.372", "Si 2.232 -1.657 -1.442", "Ge 2.153 1.945 -0.748", "Ge 4.204 -0.321 1.347", "F -1.993 -1.891 1.507", "F -3.220 -0.753 -2.883", "O -4.226 -0.560 1.378", "O -1.478 2.180 1.041", "O -0.476 -0.022 2.190", "H -0.449 1.076 -1.991", "H -3.623 0.231 0.079", "H -1.781 -1.743 0.013", "H 2.110 -3.085 -1.021", "H 3.549 -1.548 -2.140", "H 1.193 -1.442 -2.489", "H 2.451 3.112 0.231", "H 3.201 2.069 -1.887", "H 0.796 2.337 -1.408", "H 5.376 -0.114 0.347", "H 4.419 0.731 2.468", "H 4.467 -1.699 2.012", "H -1.103 -0.791 1.940", "H -3.445 -1.159 1.527", "H -4.965 -1.145 1.152", "H -0.758 2.560 0.512", "H -0.883 0.815 1.813", "H -2.085 1.774 0.382", "H 0.513 -0.166 1.506"], "the products' complex": ["O 0.204 -1.846 -2.802", "Si -0.464 -0.373 -2.837", "O -1.813 -0.252 -1.939", "O 0.593 0.827 -2.564", "Si -0.330 1.013 1.145", "Si -0.213 3.027 -0.041", "Ge -2.564 0.726 1.948", "Ge 1.201 1.050 2.979", "F -0.936 -0.122 -4.364", "F 0.254 -3.095 -0.624", "O 2.672 0.366 -0.963", "O -2.193 -2.325 -0.280", "O 2.256 -1.890 0.495", "H 0.240 -2.372 -1.934", "H -2.014 -0.981 -1.288", "H 1.368 0.652 -1.958", "H -1.214 3.080 -1.138", "H 1.139 3.276 -0.604", "H -0.520 4.136 0.905", "H -2.775 -0.707 2.489", "H -3.595 0.961 0.824", "H -2.868 1.717 3.091", "H 1.123 -0.260 3.793", "H 0.880 2.220 3.934", "H 2.655 1.220 2.490", "H 0.014 -0.140 0.285", "H 3.473 0.220 -1.489", "H 2.549 -0.470 -0.440", "H -1.259 -2.678 -0.306", "H -2.357 -2.092 0.646", "H 1.490 -2.385 0.086", "H 3.004 -2.504 0.460"]}, "run_times": ["search by a learned potential (OrbMol-v2) plus a model of solvation (32 atoms): 832 s on 32 vCPUs (AMD EPYC).", "convergence of saddles, with the descents to their ends, by B3LYP-D4 in C-PCM water, in PySCF, 3 runs (32 atoms): 1,303 to 1,621 s each on 16 vCPUs (AMD EPYC, Intel Xeon).", "relaxation of the lowest candidates by B3LYP-D4 in C-PCM water, in PySCF, 6 runs (32 atoms): 70 to 1,004 s each on 16 vCPUs (AMD EPYC).", "vibrations by B3LYP-D4 in C-PCM water, in PySCF, 8 runs (32 atoms): 1,121 to 1,575 s each on 32 vCPUs (AMD EPYC, Intel Xeon).", "def2-TZVPD single points in PySCF, in four functionals in SMD water, and in ωB97M-V also in C-PCM and a vacuum, 8 runs (32 atoms): 1,022 to 1,495 s each on 8 vCPUs (AMD EPYC, Intel Xeon).", "search by a learned potential (OrbMol-v2) plus a model of solvation, 3 runs (12 to 20 atoms): 23 to 333 s each on 16 vCPUs (AMD EPYC).", "relaxation of the lowest candidates by B3LYP-D4 in C-PCM water, in PySCF (20 atoms): 490 s on 8 vCPUs (AMD EPYC).", "vibrations by B3LYP-D4 in C-PCM water, in PySCF, 2 runs (14 to 20 atoms): 206 to 478 s each on 16 vCPUs (AMD EPYC, Intel Xeon).", "relaxation of the lowest candidates by B3LYP-D4 in C-PCM water, in PySCF, 4 runs (2 to 14 atoms): 12 to 105 s each on 4 vCPUs (AMD EPYC).", "vibrations by B3LYP-D4 in C-PCM water, in PySCF, 3 runs (2 to 12 atoms): 7 to 189 s each on 4 vCPUs (AMD EPYC).", "search by a learned potential (OrbMol-v2) plus a model of solvation, 2 runs (2 to 8 atoms): 11 to 142 s each on 4 vCPUs (AMD EPYC).", "def2-TZVPD single points in PySCF, in four functionals in SMD water, and in ωB97M-V also in C-PCM and a vacuum, 5 runs (2 to 20 atoms): 11 to 472 s each on 4 vCPUs (AMD EPYC, Intel Xeon)."]}